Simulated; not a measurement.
{"formula": "W3Ni3C", "space_group": "Fd-3m", "property": "electric field gradients and quadrupole couplings", "method": {"name": "r²SCAN", "program": "our DFT code", "known_error": "In our tests on 74 crystals, 83 quadrupole couplings of various elements lay typically 10% from the measured ones, and within 25% four times in five, though small ones can be far off."}, "notes": ["The gradients are for atoms at rest. Vzz is the tensor's principal value of largest size. A coupling is the size of eQVzz/h, for the isotope's tabulated quadrupole moment Q (Stone, IAEA, INDC(NDS)-0833, 2021). A site's number counts its element's sites in the structure's order.", "Spin–orbit coupling is left out, which can move the gradients at and beside W. In our tests it moved some heavy elements' by next to nothing, and Bi's in Bi₂Se₃ by over half.", "We haven't compared a gradient at W with measurement, so the known error doesn't cover it."], "caution": "Some of these results are doubtful; see the notes after them.", "values": {"sites": {"W": {"Vzz_1e21_V_per_m2": 25.1, "asymmetry": 0.45}, "Ni1": {"Vzz_1e21_V_per_m2": -1.51, "asymmetry": 0.0, "Vzz_axis": "along ⟨111⟩", "isotope": "61Ni", "quadrupole_coupling_size_MHz": 5.93, "highest_NQR_line_MHz": 2.96}, "Ni2": {"Vzz_1e21_V_per_m2": 2.46, "asymmetry": 0.0, "Vzz_axis": "along ⟨111⟩", "isotope": "61Ni", "quadrupole_coupling_size_MHz": 9.65, "highest_NQR_line_MHz": 4.83}, "C": {"Vzz_1e21_V_per_m2": -0.04}}}, "structure": {"origin_choice": 2, "cell": {"a": 11.009}, "sites": [["W", "48f", 0.4156, 0.125, 0.125], ["Ni", "16c", 0, 0, 0], ["Ni", "32e", 0.2094, 0.2094, 0.2094], ["C", "16d", 0.5, 0.5, 0.5]], "relaxed_in": "r²SCAN", "starting_structure": "a calculated one from the Open Quantum Materials Database"}, "ground_state": {"method": "r²SCAN", "program": "our DFT code", "energy_above_hull_meV_per_atom": 75, "magnetic_order": "none"}, "notes_on_the_results": {"notes": ["By Löwdin's projections, Ni1's d orbitals hold 8.74 electrons, and dxy + dx²−y² − (dxz + dyz)/2 − dz² is −0.10, with z along the axis of Vzz; Ni2's d orbitals hold 8.75 electrons, and dxy + dx²−y² − (dxz + dyz)/2 − dz² is −0.02, with z along the axis of Vzz. These counts move charge from anions to cations, so they compare only between sites with like neighbours, and to about 0.03 electron. A positive imbalance makes Vzz more positive, but uneven p orbitals, which aren't counted, often outweigh it.", "The gradient at Ni1 and Ni2 is less sure than the known error says. In our repeats of gradients over 0.3 × 10²¹ V/m² that passed our other checks, our DFT code's and VASP's sizes differed by over a quarter at 17 of 48 sites of Ni and 12 of 44 of Ir, against 4% of all others.", "At W and C, a coarser mesh of k-points may change the gradient by up to a quarter, or by 0.04 × 10²¹ V/m² where it is small.", "At C the asymmetry comes out as 0.00. Only Vzz is given as a value, and it shows only that the gradient is near zero, since in a metal so small a one may be mostly the k-mesh's noise."]}, "run_times": {"this_property": ["Our DFT code, r²SCAN single point with electric field gradients (28 atoms, 7×7×7 k-mesh): 16 s on 16 vCPUs (AMD EPYC).", "Our DFT code, r²SCAN single point with electric field gradients (28 atoms, 6×6×6 k-mesh): 35 s on 4 vCPUs (AMD EPYC).", "Our DFT code, r²SCAN single point (28 atoms, 7×7×7 k-mesh): 21 s on 16 vCPUs (AMD EPYC).", "Together these used 12 vCPU-minutes."]}}